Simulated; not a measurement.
{"conductor": "ZrN (rock salt)", "boundary": "Σ67 (337)[1-10] symmetric tilt boundary", "disorientation_deg": 60.5, "series": ["The resistance of grain boundaries in ZrN (rock salt): symmetric tilt about [1-10]", "The resistance of the Σ67 (337)[1-10] symmetric tilt boundary in cubic conductors"], "method": "Landauer transmission at zero bias between two semi-infinite perfect crystals, from plane-wave PAW DFT in our DFT code, in r²SCAN, PBEsol and LAK (the meta-GGA of Lebeda, Aschebrock and Kümmel), all on one structure. The junction's potential comes from a slab of 194 atoms, with about 15 Å or more of each crystal, k-points that span 57 Å or more, Fermi–Dirac occupations at 300 K and no search for lower electronic states. Each crystal's potential comes from a bulk run of its own. The plane waves fade out smoothly around 510 eV in r²SCAN, 480 eV in PBEsol and 570 eV in LAK. The conductance per area, G, is averaged over the electrons' energies at 300 K, with the atoms at rest, and is summed over 343 inequivalent k-points in r²SCAN, on a fixed mesh of 36×36. With G₁ and G₂ the perfect crystals' ballistic conductances, the specific resistance is 1/G − (1/G₁ + 1/G₂)/2, a formula that takes the arriving electrons' directions to be randomised. 1 fΩ m² is 10⁻¹⁵ Ω m². In r²SCAN, PBEsol and LAK we left out the program's second self-consistent run, at 300 K and on refined k-points.", "structure_found_by": "The clean boundary is flat, ordered and at 0 K. 5,370 trials on interatomic potentials, ranked by the learned potential PET-MAD, proposed its forms, at the crystal's own composition. r²SCAN relaxed the best in a periodic bicrystal, whose boundaries are about 13 Å apart, and this is the lowest that ended soundly, or the simplest that ties with it. It was then set between two perfect crystals at r²SCAN's lattice, which were held at the offset of that bicrystal's grains, and r²SCAN relaxed the 25 Å between them again, in a slab with about 7 Å or more of each.", "tests": "On 15 ordered grain boundaries in 11 conductors, 25 Å of each crystal in the slab changed the resistance by at most 0.5%. Relaxing a region about 10 Å thicker around each of those boundaries changed its resistance by at most 2%. As a second code, SIESTA with TBtrans repeated 200 of our smaller ordered boundaries in PBEsol, on the same structures and by the same formula. Of those, 95 had a guest, and 183 were drawn at random. It gave no result on 2 more. Our DFT code's whole resistance differed from SIESTA's by a median 1.3%, and by at most 20%.", "lab_check": "We found no usable measurement of the resistance of a boundary or fault in such a compound. On elemental metals' clean boundaries this method missed its lab check, as in earlier studies, since real polycrystals resisted up to several times as much.", "doubts": ["Some of these results are doubtful; see the notes after them."], "results": {"r²SCAN": {"specific_resistance_fOhm_m2": 2.14, "conductance_per_fOhm_m2": 0.3307, "perfect_crystal's_ballistic_conductance_per_fOhm_m2": 1.13, "percent_of_channels_reflected": 70.6, "change_in_the_resistance_on_every_other_k_point_percent": 0.4}, "PBEsol": {"specific_resistance_fOhm_m2": 2.0, "conductance_per_fOhm_m2": 0.3461, "perfect_crystal's_ballistic_conductance_per_fOhm_m2": 1.13, "percent_of_channels_reflected": 69.3, "change_in_the_resistance_on_every_other_k_point_percent": 0.4}, "LAK": {"specific_resistance_fOhm_m2": 2.2, "conductance_per_fOhm_m2": 0.3237, "perfect_crystal's_ballistic_conductance_per_fOhm_m2": 1.12, "percent_of_channels_reflected": 71.2, "change_in_the_resistance_on_every_other_k_point_percent": 0.4}}, "range_across_methods_as_percent_of_their_mean": 9.4, "resistivity_that_one_such_boundary_across_a_line_every_10_nm_would_add_uOhm_cm": {"r²SCAN": 21.4, "PBEsol": 20.0, "LAK": 22.0}, "copper_calculated_likewise": {"boundary": "Σ5 (210)[001] symmetric tilt boundary", "specific_resistance_fOhm_m2": {"r²SCAN": 0.142, "PBEsol": 0.14, "LAK": 0.146}, "this_boundary's_over_that": {"r²SCAN": 15, "PBEsol": 14, "LAK": 15}}, "the_boundary": {"about": "In r²SCAN, for the clean boundary in the periodic bicrystal. A bond joins unlike atoms within 2.87 Å. An atom is disturbed if its neighbours lie, as a root mean square, over a tenth of the shortest bond from their places in either grain. The grains are distorted even in their middles, so the bicrystal's two boundaries interact. ", "lattice_constants_A": [4.586, 4.586, 4.586], "energy_J_m2": 2.28, "excess_volume_A3_per_A2": 0.61, "repeat's_area_A2": 43.0, "the_boundary's_plane_is": "no mirror or glide plane", "disturbed_atoms_per_nm2": 58.1, "net_bonds_missing_per_nm2": 13.9, "shortest_distances_A": {"bicrystal": {"N–N": 2.59, "N–Zr": 2.09, "Zr–Zr": 3.01}, "bulk": {"N–N": 3.24, "N–Zr": 2.29, "Zr–Zr": 3.24}}}, "its_electrons": {"method": "r²SCAN", "percent_reflected_at_0.15_eV_below_the_Fermi_level_at_it_and_0.15_eV_above": [72, 71, 69], "least_and_most_Bader_charge_e": {"between_the_crystals": {"Zr": [1.23, 2.27], "N": [-2.0, -1.77]}, "in_the_lower_crystal": {"N": -1.98, "Zr": 1.98}}}, "structure": {"repeat_in_the_plane_A": [[3.2427, 0.0, 0.0], [1.6214, 13.2714, 0.0]], "lower_crystal": {"fills_the_heights_below_A": 0.585, "vectors_A": [[-3.2427, 0.0, 0.0], [1.6214, -13.2714, 0.0], [-1.6214, 5.3482, 0.5603]], "atoms_A": [["Zr", 0.811, 3.921, 2.966], ["N", 0.811, 5.506, 6.607]]}, "atoms_between_A": [["Zr", 4.053, 9.069, 0.741], ["N", 0.811, 5.114, 1.001], ["Zr", 0.811, 1.142, 1.297], ["N", 2.432, 10.461, 1.569], ["Zr", 2.432, 6.495, 1.849], ["N", 2.432, 2.533, 2.121], ["Zr", 4.053, 11.847, 2.418], ["N", 4.053, 7.899, 2.674], ["Zr", 0.811, 3.916, 2.948], ["N", 2.432, 13.211, 3.269], ["Zr", 2.432, 9.276, 3.55], ["N", 2.432, 5.301, 3.806], ["Zr", 2.432, 1.334, 4.073], ["N", 4.053, 10.66, 4.38], ["Zr", 4.053, 6.716, 4.607], ["N", 0.811, 2.711, 4.919], ["Zr", 2.432, 12.027, 5.242], ["N", 2.432, 8.084, 5.494], ["Zr", 2.432, 4.106, 5.74], ["N", 2.432, 0.145, 6.088], ["Zr", 4.053, 9.482, 6.354], ["N", 0.811, 5.515, 6.557], ["Zr", 0.811, 1.54, 6.908], ["N", 2.432, 10.868, 7.231], ["Zr", 2.432, 6.898, 7.433], ["N", 2.432, 2.904, 7.648], ["Zr", 4.053, 12.248, 8.132], ["N", 4.053, 8.264, 8.31], ["Zr", 0.811, 4.313, 8.469], ["N", 0.811, 0.368, 8.897], ["Zr", 2.432, 9.65, 9.141], ["N", 2.432, 5.71, 9.31], ["Zr", 2.432, 1.727, 9.655], ["N", 4.053, 11.03, 10.061], ["Zr", 4.053, 6.974, 10.228], ["Zr", 2.432, 12.412, 11.067], ["N", 2.432, 8.314, 11.163], ["Zr", 2.432, 4.44, 11.185], ["N", 0.811, 2.868, 11.662], ["Zr", 4.053, 9.736, 11.969], ["N", 0.811, 5.777, 12.156], ["Zr", 2.432, 1.61, 12.661], ["N", 2.432, 10.948, 12.698], ["Zr", 2.432, 7.134, 13.058], ["N", 0.811, 0.265, 13.42], ["N", 4.053, 8.325, 13.775], ["Zr", 0.811, 4.179, 13.79], ["Zr", 4.053, 11.978, 14.031], ["N", 2.432, 2.753, 14.587], ["N", 2.432, 10.725, 15.271], ["Zr", 0.811, 1.369, 15.397], ["Zr", 4.053, 9.249, 15.69], ["N", 0.811, 5.238, 15.704], ["N", 4.053, 13.231, 16.146], ["Zr", 2.432, 3.976, 16.476], ["N", 2.432, 8.009, 16.737], ["Zr", 2.432, 11.883, 17.055], ["N", 0.811, 2.564, 17.336], ["Zr", 0.811, 6.551, 17.409], ["N", 4.053, 10.493, 17.842], ["Zr", 2.432, 1.194, 18.206], ["N", 2.432, 5.214, 18.376], ["Zr", 2.432, 9.158, 18.702], ["N", 2.432, 13.094, 19.016], ["Zr", 0.811, 3.805, 19.249], ["N", 4.053, 7.751, 19.474], ["Zr", 4.053, 11.729, 19.844], ["N", 2.432, 2.424, 20.121], ["Zr", 2.432, 6.391, 20.34], ["N", 2.432, 10.334, 20.673], ["Zr", 0.811, 1.022, 20.951], ["N", 0.811, 4.999, 21.196], ["Zr", 4.053, 8.941, 21.494], ["N", 4.053, 12.916, 21.808], ["Zr", 2.432, 3.614, 22.06], ["N", 2.432, 7.561, 22.331], ["Zr", 2.432, 11.518, 22.63], ["N", 0.811, 2.217, 22.893], ["Zr", 0.811, 6.179, 23.164], ["N", 4.053, 10.132, 23.462], ["Zr", 2.432, 0.844, 23.758], ["N", 2.432, 4.802, 24.023], ["Zr", 2.432, 8.756, 24.303], ["N", 2.432, 12.716, 24.584], ["Zr", 0.811, 3.404, 24.843], ["N", 4.053, 7.365, 25.135]], "upper_crystal": {"fills_the_heights_above_A": 25.284, "vectors_A": [[3.2427, 0.0, 0.0], [-1.6214, 13.2714, 0.0], [1.6214, -5.3482, 0.5603]], "atoms_A": [["Zr", 4.053, 9.35, 15.9], ["N", 4.053, 7.766, 19.541]]}}, "notes_on_the_results": {"doubts": ["Few or none of the search's random starts led straight to this form, so a lower one may well exist.", "In the transmission's longer slab r²SCAN leaves a force of 0.24 eV/Å on a relaxed atom."]}, "run_times": ["r²SCAN relaxation between two leads, in our DFT code (136 atoms): 334 s on 32 vCPUs (AMD EPYC 9755).", "r²SCAN transmission in our DFT code (194 atoms): 122 s on one H100.", "PBEsol transmission in our DFT code (194 atoms): 122 s on one H100.", "LAK transmission in our DFT code (194 atoms): 137 s on one H100."]}